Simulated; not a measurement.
{"formula": "Cr2RhC", "space_group": "R3m", "property": "magnetic ground state among collinear orders", "method": {"name": "r²SCAN", "program": "dft", "known_error": "On metals of V to Ni other than oxides and halides in our tests, it told rightly whether a magnet has a net moment or is an antiferromagnet in 82 of 96, made strong magnets' net moments 14% too large on average, and gave moments to 13 of 22 that have no magnetic order. Its competing phases and elements may have used any of our builds. Put on one zero, their energies agreed within 0.13 meV per atom in nine of ten, but about one magnetic run in fifty ended in another state."}, "notes": ["The moments are spins alone, and a site's is that within a sphere whose radius is about 0.4 of its atom's shortest bond.", "A label such as Cr1 counts that element's sites, in the structure's order.", "r²SCAN puts the magnetic metals Cr, Fe and Co too low in energy beside many of their compounds, so one that has been made can seem unstable, most of all where that element is among its competing phases.", "Plain r²SCAN's moments in the antiferromagnetic metals that we tested were about right where the measured ones are large, but 1 to 2 μB too high where those are about 2 μB or less. Plain r²SCAN also gives moments, small or large, to many metals that have no magnetic order."], "caution": "Some of these results are doubtful; see the notes after them.", "values": {"magnetic_order": "antiferromagnetic", "kind_of_order_is_decided_in_this_method": true, "net_moment_μB_per_formula_unit": 0.0, "site_moments_μB": {"Cr1": [1.67, -1.67], "Cr2": [1.14, -1.14], "Rh": [0.05, -0.05]}, "list_of_orders": [{"order": "the ground state's order (spins opposed in 1/3 of the Cr1–Cr2 pairs at 2.72 Å, all at 3.90 Å and all at 4.19 Å)", "energy_meV_per_magnetic_atom": -30}, {"order": "spins opposed in 2/3 of the Cr1–Cr2 pairs at 2.72 Å, none at 3.90 Å and none at 4.19 Å (0.4 to 1.5 μB on Cr)", "energy_meV_per_magnetic_atom": -29}, {"order": "spins opposed in 2/3 of the Cr1–Cr2 pairs at 2.72 Å, none at 3.90 Å and all at 4.19 Å (0.7 to 1.4 μB on Cr)", "energy_meV_per_magnetic_atom": -21}, {"order": "spins opposed in 1/3 of the Cr1–Cr2 pairs at 2.72 Å, all at 3.90 Å and none at 4.19 Å (0.5 to 1.4 μB on Cr)", "energy_meV_per_magnetic_atom": -19.3}, {"order": "parallel spins on Cr1 with Cr2 opposed (0.3 to 1.3 μB on Cr)", "energy_meV_per_magnetic_atom": 0}]}, "structure": {"cell": {"a": 2.795, "c": 19.411}, "sites": [["Cr", "3a", 0, 0, 0], ["Cr", "3a", 0, 0, 0.2155], ["Rh", "3a", 0, 0, 0.442], ["C", "3a", 0, 0, 0.6059]], "relaxed_in": "r²SCAN", "starting_structure": "a calculated one from the Alexandria database"}, "ground_state": {"method": "r²SCAN", "program": "dft", "energy_above_hull_meV_per_atom": 71}, "notes_on_the_results": {"notes": ["By their coarse meshes of k-points, the list's energies can be several meV off.", "Spins are opposed in 2/3 of the Cr1–Cr1 pairs at 2.79 Å and in 2/3 of the Cr2–Cr2 pairs at 2.79 Å. The spins form (012) layers 1.0 to 1.3 Å apart, two up and two down.", "This is the lowest state found from 19 collinear starts. The list's distances and energies, per Cr, are from rougher runs with fewer k-points, on the structure relaxed from parallel spins. With the two compared states relaxed and with the full k-points, this state lies 44 meV per Cr below the state whose large Cr spins are parallel. The list leaves out further states, from −19.0 up.", "In its magnetic order, a distortion shifts atoms by up to 0.04 Å, which is averaged out in the structure that is given."]}}